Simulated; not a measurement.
{"formula": "Sr2CaTeO6", "space_group": "R-3", "property": "relaxed structure and formation energy", "method": {"name": "r²SCAN", "program": "dft", "known_error": "On oxides and halides in our tests, it missed measured formation enthalpies by 0.07 eV per atom and volumes by 1% on average. Its competing phases and elements may have used one too. Put on one zero, their energies agreed within 0.13 meV per atom in nine of ten, but about one magnetic run in fifty ended in another state."}, "notes": ["A learned potential took the relaxation's first steps, and DFT finished it. No distortion of lower symmetry was looked for, except any that an order of spins or orbitals brings, so the crystal may be unstable against one.", "The values with spin–orbit coupling rest on a further run, with no atom moved. All the others leave it out.", "The hull is built from a list of measured and predicted phases of these elements, in the same method. Most of those were relaxed by a learned potential and then loosely by DFT, which in a few left the potential's cell as it was.", "Through its 9 O, Sr shares faces with 1 Ca and 1 Te, edges with 6 Sr, 3 Ca and 3 Te, and corners with 6 Sr. Through its 6 O, Ca shares faces with 2 Sr, edges with 6 Sr, and corners with 6 Te. Through its 6 O, Te shares faces with 2 Sr, edges with 6 Sr, and corners with 6 Ca.", "The formation energy is relative to fcc Sr (ferromagnetic in r²SCAN, unlike the real metal; the moments lower that metal by about 8 meV per Sr atom), fcc Ca, trigonal Te and O₂ molecules.", "The gap in r²SCAN is typically 20 to 30% too narrow, by our tests."], "caution": "Some of these results are doubtful; see the notes after them.", "values": {"formation_energy_eV_per_atom": -2.611, "energy_above_hull_meV_per_atom": 7, "cohesive_energy_eV_per_atom": 5.11, "band_gap_eV": 4.34, "gap_is_direct": false, "least_direct_gap_eV": 4.53, "density_g_per_cm3": 5.22, "volume_Å3_per_atom": 13.95, "magnetic_order": "none", "formation_energy_with_spin_orbit_eV_per_atom": -2.603, "band_gap_with_spin_orbit_eV": 4.34, "least_direct_gap_with_spin_orbit_eV": 4.54, "dimensions_of_bonding": 3, "is_polar": false, "nearest_neighbours_Å": {"Te–O": 1.93, "Ca–O": 2.27, "Sr–O": 2.54}, "neighbours": {"Sr": "9 O (3 at 2.54, 3 at 2.82 and 3 at 3.02 Å) [3 more O at 3.35 Å]", "Ca": "6 O at 2.27 Å [CaO₆ octahedron, angles 87 to 93°]", "Te": "6 O at 1.93 Å [TeO₆ octahedron]", "O": "1 Te at 1.93 Å, 1 Ca at 2.27 Å and 3 Sr (1 at 2.54, 1 at 2.82 and 1 at 3.02 Å)"}, "shortest_distances_of_other_pairs_Å": {"Sr–Ca": 3.57}, "lowest_mixture_of_other_formulas": [{"formula": "Sr3TeO6", "space_group": "P-1", "share_of_atoms": 0.667, "formation_energy_eV_per_atom": -2.558, "structure_is_from": "the Materials Project"}, {"formula": "Ca3TeO6", "space_group": "P2_1/c", "share_of_atoms": 0.333, "formation_energy_eV_per_atom": -2.618, "structure_is_from": "the Materials Project"}], "energy_above_that_mixture_meV_per_atom": -33}, "measured": ["Measured on Sr2CaTeO6 (monoclinic double perovskite, P21/c): band gap 3.75 eV (ceramic, UV-vis diffuse reflectance).", "Measured on Sr2CaTeO6 (P21/c): volume 13.91 Å³/atom (diffraction)."], "structure": {"cell": {"a": 5.869, "c": 14.03}, "sites": [["Sr", "6c", 0, 0, 0.2542], ["Ca", "3a", 0, 0, 0], ["Te", "3b", 0, 0, 0.5], ["O", "18f", 0.0339, 0.4475, 0.2457]], "relaxed_in": "r²SCAN", "before_relaxation": {"source": "a calculated one from the Open Quantum Materials Database", "space_group": "R-3", "cell": {"a": 5.868, "c": 14.028}, "sites": [["Sr", "6c", 0, 0, 0.2538], ["Ca", "3a", 0, 0, 0], ["Te", "3b", 0, 0, 0.5], ["O", "18f", 0.0317, 0.4446, 0.2462]]}}, "notes_on_the_results": {"notes": ["The crystal lies 7 meV per atom above another structure of this formula, a measured one (COD 1536761) in space group P2_1/c. That structure has a formation energy of −2.617 eV per atom and 14.0 Å³ per atom, and is listed with 20 atoms in its primitive cell. On its own mesh of k-points, that structure's gap is 4.3 eV in r²SCAN.", "No moments survive from a start with parallel spins.", "The band gap is indirect, from the zone-boundary point k = (0, 0.5, 1) to Γ. The least direct gap lies at Γ. Here k is in the reciprocal axes of the conventional cell."]}, "run_times": {"relaxation_and_ground_state": ["The learned potential PET-MAD, first guess at the structure, which DFT may not use (10 atoms): 18 s on 4 vCPUs (Intel Xeon).", "r²SCAN single point, 3 runs (10 atoms): from 5 s (50 k-points) to 15 s (7×7×7 k-mesh) on 4 vCPUs (AMD EPYC), summing to 32 s.", "r²SCAN relaxation (10 atoms, 4×4×4 k-mesh, 5 steps): 14 s on 4 vCPUs (AMD EPYC).", "r²SCAN single point with band energies, 3 runs (10 atoms, 4×4×4 k-mesh): from 7 s (bands at 15 k-points) to 12 s (bands at 81 k-points) on 4 vCPUs (AMD EPYC), summing to 27 s.", "r²SCAN+SOC single point with band energies (10 atoms, 50 k-points, bands at 8 k-points): 15 s on 4 vCPUs (AMD EPYC).", "Together these used 7.1 vCPU-minutes."]}}